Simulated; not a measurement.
{"formula": "SbAsTe3", "space_group": "Pnma", "property": "electric field gradients and quadrupole couplings", "method": {"name": "r²SCAN+rVV10", "program": "dft", "known_error": "In our tests on 74 crystals, 83 quadrupole couplings of various elements lay typically 10% from the measured ones, and within 25% four times in five, though small ones can be far off."}, "notes": ["The gradients are for atoms at rest. Vzz is the tensor's principal value of largest size. A coupling is the size of eQVzz/h, for the isotope's tabulated quadrupole moment Q (Stone, IAEA, INDC(NDS)-0833, 2021). A site's number counts its element's sites in the structure's order.", "Spin–orbit coupling is left out, which can move the gradients at and beside Sb and Te. In our tests it moved some heavy elements' by next to nothing, and Bi's in Bi₂Se₃ by over half.", "The remaining notes are on the crystal's structure and ground state.", "Without spin–orbit coupling, a narrow gap in r²SCAN+rVV10 of a compound of Sb, Te, Hg or Tl can be too wide as well as too narrow.", "With spin–orbit coupling a gap in r²SCAN+rVV10 is usually too narrow, so it needn't be nearer the real one than the gap without."], "caution": "The crystal's structure or ground state is in some doubt; see the notes after the results.", "structure": {"cell": {"a": 11.629, "b": 4.144, "c": 13.36}, "sites": [["Sb", "4c", 0.1664, 0.25, 0.0345], ["As", "4c", 0.0434, 0.25, 0.6205], ["Te", "4c", 0.1413, 0.25, 0.442], ["Te", "4c", 0.3241, 0.25, 0.2055], ["Te", "4c", 0.464, 0.25, 0.6371]], "relaxed_in": "r²SCAN+rVV10", "starting_structure": "a calculated one from the Alexandria database"}, "values": {"sites": {"Sb": {"Vzz_1e21_V_per_m2": 4.65, "asymmetry": 0.67, "isotope": "121Sb", "quadrupole_coupling_size_MHz": 61.0, "highest_NQR_line_MHz": 17.0}, "As": {"Vzz_1e21_V_per_m2": -6.69, "asymmetry": 0.03, "Vzz_axis": "at 21° to its shortest bond (to Te)", "isotope": "75As", "quadrupole_coupling_size_MHz": 50.3, "highest_NQR_line_MHz": 25.2}, "Te1": {"Vzz_1e21_V_per_m2": 30.1, "asymmetry": 0.7}, "Te2": {"Vzz_1e21_V_per_m2": 11.9, "asymmetry": 0.72}, "Te3": {"Vzz_1e21_V_per_m2": -30.0, "asymmetry": 0.07}}}, "ground_state": {"method": "r²SCAN+rVV10", "program": "dft", "energy_above_hull_meV_per_atom": 31, "magnetic_order": "none"}, "notes_on_the_results": {"notes": ["Among the atoms of As, Vzz lies along 2 different directions.", "By Löwdin's projections, As's p orbital along the axis of Vzz holds 1.04 electrons, and the two across it 0.99 each on average. These counts move charge from anions to cations, so they compare only between sites with like neighbours, and to about 0.03 electron. In our tests an imbalance of under 0.2 electron followed the gradient poorly.", "The remaining notes are on the crystal's structure and ground state.", "Another structure of this formula, one from Alexandria in space group Pnma too, whose strongest bonds, judged by their lengths, form chains, lies 20 meV per atom below the crystal.", "The ground state's band edges weren't searched for again with spin–orbit coupling, so its gap with that may be too wide."]}, "run_times": {"this_property": ["r²SCAN+rVV10 single point with electric field gradients (20 atoms, 72 k-points): 16 s on 16 vCPUs (AMD EPYC).", "r²SCAN+rVV10 single point (20 atoms, 72 k-points): 34 s on 16 vCPUs (AMD EPYC).", "Together these used 13 vCPU-minutes."]}}